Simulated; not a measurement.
{"formula": "LaMg4Pd", "space_group": "Pmma", "property": "surface energy and work function", "of": {"face": "(1 0 1)", "termination": "half a plane of Mg, with La at 0.88 Å beneath it as cut"}, "method": {"name": "r²SCAN on a slab", "program": "dft", "known_error": "In our r²SCAN tests, work functions were 0.2 eV too low on average and up to 0.7 (37 faces of 16 crystals), and five elements' mean surface energies within 21% of measurement; compounds' are untested."}, "notes": ["The surface stress is rough: in our test on one face of a metal, it went from 0.8 to 1.9 N/m with the mesh and the thickness.", "The cut leaves half of one plane on each side, and a face that ends in a whole plane can have very different values.", "The cut breaks 22.1 La–Mg (3.48 to 3.76 Å), 14.1 Mg–Mg (3.09 to 3.34 Å) and 2.0 Mg–Pd (2.68 Å) bonds per nm², for the two new faces together.", "The slab is bare and stoichiometric. A learned potential (PET-OMat) chose its cut and starting positions, from which r²SCAN relaxed it. A reconstruction may have been missed, and no other thickness was tried."], "values": {"surface_energy_J_per_m2": 0.91, "work_function_eV": 3.06, "tensile_surface_stress_averaged_over_directions_N_per_m": 0.6, "outer_atoms_move_out_from_slab_middle_A": {"Mg": -0.09}}, "structure": {"cell": {"a": 8.763, "b": 4.301, "c": 7.567}, "sites": [["La", "2e", 0.25, 0, 0.4032], ["Mg", "2a", 0, 0, 0], ["Mg", "2f", 0.25, 0.5, 0.0416], ["Mg", "4j", 0.0613, 0.5, 0.7033], ["Pd", "2e", 0.25, 0, 0.797]], "relaxed_in": "r²SCAN", "starting_structure": "a calculated one from the Alexandria database", "slab": {"atoms": 48, "thickness_A": 11.5, "surface_cell": {"a": 4.3, "b": 23.16, "gamma": 90.0}}}, "ground_state": {"method": "r²SCAN", "program": "dft", "energy_above_hull_meV_per_atom": 14, "magnetic_order": "none"}, "notes_on_the_results": {"notes": ["Another cut of this face gives 0.92 J/m², as the mean of its two sides."]}, "run_times": {"this_property": ["The learned potential PET-OMat, first guess at the structure, which DFT may not use (12 atoms): 7 s on 4 vCPUs (Intel Xeon).", "The learned potential PET-OMat, screening and relaxations of candidate slabs, 3 runs (at most 112 atoms): from 39 s (1 face) to 3.8 min (13 faces) on 16 vCPUs, summing to 6.2 min.", "r²SCAN relaxation in a fixed cell, 5 runs (cell with vacuum): from 17 s (24 atoms, 45 k-points, 4 steps) to 75 s (48 atoms, 18 k-points, 5 steps) on 16 vCPUs (AMD EPYC), summing to 3.8 min.", "r²SCAN single point, 8 runs: from 18 s (12 atoms, 780 k-points) to 58 s (48 atoms, 39 k-points, cell with vacuum) on 16 vCPUs (AMD EPYC), summing to 4.2 min.", "r²SCAN single point, 3 runs: from 12 s (12 atoms, 832 k-points) to 74 s (24 atoms, 104 k-points, cell with vacuum) on 16 vCPUs, summing to 1.8 min.", "r²SCAN relaxation in a fixed cell (24 atoms, 45 k-points, cell with vacuum, 4 steps): 54 s on 16 vCPUs (Intel Xeon).", "Together these used 4.5 vCPU-hours.", "These runs were for 6 cuts of its faces together."]}}